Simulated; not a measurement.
{"formula": "Ti6RhPd5", "space_group": "Immm", "property": "magnetic ground state among collinear orders", "method": {"name": "r²SCAN", "program": "dft", "known_error": "On metals with no moment on V to Ni or in an f shell in our tests, it told rightly whether a magnet has a net moment or is an antiferromagnet in 4 of 7, gave moments to 7 of 18 that have no magnetic order, and made weak magnets' moments several times too large. Its competing phases and elements may have used any of our builds. Put on one zero, their energies agreed within 0.13 meV per atom in nine of ten, but about one magnetic run in fifty ended in another state."}, "notes": ["The moments are spins alone, and a site's is that within a sphere whose radius is about 0.4 of its atom's shortest bond.", "A label such as Ti1 counts that element's sites, in the structure's order.", "r²SCAN can give a metal moments that are too large, or that the real one lacks, and can choose the wrong order."], "caution": "Some of these results are doubtful; see the notes after them.", "structure": {"cell": {"a": 4.033, "b": 7.562, "c": 12.057}, "sites": [["Ti", "4g", 0, 0.2418, 0], ["Ti", "8l", 0, 0.2541, 0.3348], ["Rh", "2b", 0, 0.5, 0.5], ["Pd", "2c", 0.5, 0.5, 0], ["Pd", "4i", 0, 0, 0.1697], ["Pd", "4j", 0.5, 0, 0.3353]], "relaxed_in": "r²SCAN", "starting_structure": "a calculated one from the Alexandria database"}, "values": {"magnetic_order": "antiferromagnetic", "kind_of_order_is_decided_in_this_method": true, "net_moment_μB_per_formula_unit": 0.0, "site_moments_μB": {"Ti1": [0.58, -0.58], "Ti2": [0.6, -0.6]}, "list_of_orders": [{"order": "the ground state's order (spins opposed in none of the Ti1–Ti2 pairs at 2.83 Å, none of the Ti2–Ti2 pairs at 2.87 Å, all of the Ti1–Ti1 pairs at 3.67 Å and all of the Ti2–Ti2 pairs at 3.73 Å)", "energy_meV_per_magnetic_atom": -10.2}, {"order": "parallel spins", "energy_meV_per_magnetic_atom": 0}, {"order": "spins opposed in 1/4 of the Ti1–Ti2 pairs at 2.83 Å, half of the Ti2–Ti2 pairs at 2.87 Å, all of the Ti1–Ti1 pairs at 3.67 Å and half of the Ti2–Ti2 pairs at 3.73 Å", "energy_meV_per_magnetic_atom": 7.9}, {"order": "spins opposed in all of the Ti1–Ti2 pairs at 2.83 Å, none of the Ti2–Ti2 pairs at 2.87 Å, all of the Ti1–Ti1 pairs at 3.67 Å and all of the Ti2–Ti2 pairs at 3.73 Å (0.3 μB on Ti)", "energy_meV_per_magnetic_atom": 28}]}, "ground_state": {"method": "r²SCAN", "program": "dft", "energy_above_hull_meV_per_atom": 27}, "notes_on_the_results": {"notes": ["By their coarse meshes of k-points, the list's energies can be several meV off.", "Spins are parallel out to 2.87 Å, and opposed in all of the Ti1–Ti1 pairs at 3.66 Å and in all of the Ti2–Ti2 pairs at 3.72 Å. The spins form alternating (010) layers, 3.8 Å apart.", "This is the lowest state found from 27 collinear starts. The list's distances and energies, per Ti, are from rougher runs with fewer k-points, on the structure relaxed from parallel spins. With the two compared states relaxed and with the full k-points, this state lies 8.8 meV per Ti below parallel spins. The list leaves out further states, from +7.9 up."]}}